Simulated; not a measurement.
{"formula": "BiMnNbO5", "space_group": "P-1", "property": "orbital make-up of the electronic states", "method": {"name": "r²SCAN+U (U = 1.7 eV on Mn), with Löwdin's projections of the states", "program": "our DFT code", "known_error": "In our tests on eleven compounds of Cr to Ni, VASP's U, which acts on other orbitals than our DFT code's, gave the d states 1 to 9 points more of the valence edge, in one made the lowest empty state another band's, and moved the d states' centre up by up to 0.4 eV and the anion's p down by up to 0.6 in the five where those were compared, while another choice of orbitals often changes a share by 10 to 60% of itself."}, "notes": ["Our DFT code projects the states on free atoms' orbitals, made orthogonal by Löwdin's method, and our own script averages over energy, so counts and shares are approximate.", "A shell's centre is the mean energy of the middle 80% of its filled states, over all its element's atoms, and its marks are the means around their 10% and 90% points. Its count includes its share of the bonds, so a formally empty shell has one too.", "What a shell has below the lowest energy that is counted, as in the 2s bands of N, O and F, is left out, so its count can be short.", "Energies are from the valence-band top, and states are counted down to −12 eV, or −17 for Bi 6s. A shell may have gaps between its marks, so its centre is a mean and needn't be a level. Weight in a distant band can pull a mark far out, and the centre too.", "The U lowers the filled states of the shell that it acts on and raises the empty ones, so these figures depend on its size.", "The shares of the highest filled and the lowest empty state are means over any states that are degenerate with them. Those within 0.3 eV can differ, since a flatter band nearby can outweigh that state.", "The rest of the states lies in shells that aren't named, such as most elements' outer s, or in no orbital, as between the atoms. Most metals' empty p shells aren't projected on, so their neighbours' counts and shares take in part of that weight.", "These states are calculated without spin–orbit coupling, which would split Bi 6p.", "The remaining notes are on the crystal's structure and ground state.", "In our tests on oxides, the gap in r²SCAN with a U missed measured ones by 0.5 eV on average, and was about as often too wide as too narrow.", "With spin–orbit coupling a gap in r²SCAN+U is usually too narrow, so it needn't be nearer the real one than the gap without.", "r²SCAN+U can choose the wrong magnetic order, or give one to a crystal that really has none."], "caution": "The crystal's structure or ground state is in some doubt; see the notes after the results.", "values": {"filled_shells": {"Bi 6s": {"electrons_per_atom": 1.7, "centre_eV": -9.11, "lower_mark_eV": -10.7, "upper_mark_eV": -2.3}, "Bi 6p": {"electrons_per_atom": 1.4, "centre_eV": -4.4, "lower_mark_eV": -5.9, "upper_mark_eV": -1.8}, "Mn 3d": {"electrons_per_atom": 5.1, "centre_eV": -2.21, "lower_mark_eV": -4.7, "upper_mark_eV": -0.3}, "Nb 4d": {"electrons_per_atom": 2.7, "centre_eV": -4.51, "lower_mark_eV": -5.7, "upper_mark_eV": -2.6}, "O 2p": {"electrons_per_atom": 4.9, "centre_eV": -3.53, "lower_mark_eV": -5.5, "upper_mark_eV": -1.8}}, "shares_within_0.3_eV_of_the_valence_band_top_percent": {"Mn 3d": 52, "O 2p": 39, "Nb 4d": 3, "Bi 6p": 1, "the rest": 4}, "shares_within_0.3_eV_of_the_conduction_band_bottom_percent": {"Bi 6p": 41, "Nb 4d": 24, "O 2p": 15, "Bi 6s": 3, "Mn 3d": 2, "the rest": 15}, "shares_of_the_highest_filled_state_percent": {"Mn 3d": 50, "O 2p": 42, "Nb 4d": 3, "Bi 6p": 2, "the rest": 3}, "shares_of_the_lowest_empty_state_percent": {"Bi 6p": 41, "Nb 4d": 29, "O 2p": 11, "Bi 6s": 3, "Mn 3d": 3, "the rest": 13}}, "structure": {"cell": {"a": 5.435, "b": 7.114, "c": 7.24, "alpha": 109.85, "beta": 107.92, "gamma": 95.36}, "sites": [["Bi", "2i", 0.0909, 0.2492, 0.0295], ["Mn", "2i", 0.3318, 0.8707, 0.7385], ["Nb", "2i", 0.3417, 0.3147, 0.6091], ["O", "2i", 0.0778, 0.2827, 0.3559], ["O", "2i", 0.2242, 0.1565, 0.7384], ["O", "2i", 0.2623, 0.0009, 0.0511], ["O", "2i", 0.3693, 0.7613, 0.4403], ["O", "2i", 0.4546, 0.5925, 0.7894]], "relaxed_in": "r²SCAN+U (U = 1.7 eV on Mn)", "starting_structure": "a calculated one from the Open Quantum Materials Database"}, "ground_state": {"method": "r²SCAN+U", "program": "our DFT code", "energy_above_hull_meV_per_atom": 48, "magnetic_order": "antiferromagnetic"}, "notes_on_the_results": {"notes": ["The remaining notes are on the crystal's structure and ground state.", "The ground state's band edges weren't searched for again with spin–orbit coupling, so its gap with that may be too wide."]}, "run_times": {"this_property": ["Our DFT code, r²SCAN+U single point with density of states (32 atoms, 48 k-points, 448-point k-mesh for the density of states, spin-polarised): 3.0 min on 16 vCPUs (AMD EPYC)."]}}